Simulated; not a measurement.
{"material": "amorphous Mg₀.₆B₀.₄O₁.₂ on GaN", "family": "amorphous insulators on GaN and silicon carbide", "design": {"channel": "GaN", "host": "Mg", "guest": "B", "share": 0.4, "nitrogen": 0}, "what": "one periodic stack of amorphous Mg₀.₆B₀.₄O₁.₂ and GaN(0001), with two interfaces", "formula": "Ga120Mg39B26H18N120O87", "method": "Quenched from the melt with the learned potential PET-MAD, and partly relaxed in r²SCAN with the channel's inner planes held. The barriers use this stack's line-up, HSE06 edges for the channel, and dielectric-dependent PBE0 edges for the vibrating glass. The channel is two mirrored halves, whose backs are capped with hydrogen and face each other across a gap.", "check_against_measurements": {"summary": "Barriers for holes were compared with 18 photoemission values from three groups, mostly of simple oxides on GaN. A change of insulator within one group's values was 0.63 eV off, against 1.03 eV for predicting no change, but among the metal oxides alone it was hardly better than predicting no change. Barriers for electrons failed the same check (1.6 eV off, no better than no change), and oxynitrides, the interface's own dipole and the other properties are unchecked.", "properties": {"barrier for holes": {"bar": "missed, with an error in a change of 0.63 eV, where 0.5 was allowed and predicting no change gives 1.03", "least_change_taken_as_resolved": "0.65 eV"}}, "failed": {"barrier for electrons": "an error in a change of 1.63 eV, against a bar of 0.50 and 1.60 for predicting no change"}}, "known_limit": "Against 12 measured cases on GaN and SiC, ten of this method's conduction edges were within about 0.8 eV, as often high as low. MgO's was about 3 eV too low, and that of an oxide of Al and Ti 1.5 eV too high. So a change in the barrier for electrons between insulators was no better than predicting none.", "caveats": ["By our own rule, a cell is partly crystallised if its cations' strongest Bragg peak is over half a perfect crystal's. Glassy ones have 0.15 to 0.4 of it, and some lie between.", "The hybrid's gaps of these glasses can miss those of real films by about 2 eV either way. Silica's is 9.9 eV against a measured 8.9 (Afanas'ev and Stesmans, 2000), and MgO's barriers on GaN are 2.3 eV for holes and 0.1 for electrons, against a measured 1.2 and 2.8 (Supardan and colleagues, 2019)."], "why_null": "On GaN, this method put the conduction edge about 3 eV too low for MgO, and 1.5 eV too high for an oxide of Al and Ti, so it gives no barrier for electrons for insulators like those.", "against_photoemission": "This very pair wasn't compared. In the check's MgO on GaN, the insulator's conduction edge over the channel's valence edge is 2.91 eV below one group's measured value, and the barrier for holes is 1.12 eV above one group's measured value. This design may miss by another amount.", "quench_ps": 14.4, "partly_crystallised": false, "strongest_bragg_peak_of_the_cations": 0.174, "barriers_ev": {"electrons": null, "holes": 1.624}, "r2scan_gap_at_one_k_point_ev": 1.639, "largest_force_left_ev_angstrom": 0.174, "structure_from_learned_potential": {"lattice_angstrom": [[9.567, 5.524, 0.0], [-9.567, 5.524, 0.0], [0.0, 0.0, 47.346]], "sites_fractional": [["Ga", 0.0033, 0.5023, 0.5929], ["Ga", 0.1687, 0.8345, 0.5915], ["Ga", 0.0028, 0.0022, 0.5908], ["Ga", 0.1648, 0.3277, 0.5924], ["Ga", 0.3375, 0.6652, 0.5947], ["Ga", 0.3361, 0.1658, 0.594], ["Ga", 0.5105, 0.5071, 0.595], ["Ga", 0.6643, 0.8402, 0.5915], ["Ga", 0.4969, 0.9969, 0.5893], ["Ga", 0.6679, 0.33, 0.5913], ["Ga", 0.8331, 0.665, 0.5913], ["Ga", 0.8322, 0.1708, 0.5919], ["N", 0.1709, 0.666, 0.5793], ["N", 0.3335, 0.0018, 0.5778], ["N", 0.1717, 0.1674, 0.5785], ["N", 0.3367, 0.4963, 0.5816], ["N", 0.495, 0.8291, 0.5775], ["N", 0.5033, 0.3374, 0.5808], ["N", 0.6691, 0.6736, 0.5793], ["N", 0.836, 0.0051, 0.5796], ["N", 0.6657, 0.1646, 0.5775], ["N", 0.8347, 0.4977, 0.5788], ["N", 0.9984, 0.8328, 0.5789], ["N", 0.0024, 0.3349, 0.5791], ["Ga", 0.1678, 0.6665, 0.5382], ["Ga", 0.3331, 0.0005, 0.5372], ["Ga", 0.1681, 0.1672, 0.5376], ["Ga", 0.3342, 0.5, 0.5389], ["Ga", 0.4985, 0.8319, 0.5371], ["Ga", 0.4999, 0.3339, 0.5385], ["Ga", 0.6665, 0.6673, 0.5379], ["Ga", 0.8336, 0.0008, 0.5377], ["Ga", 0.6668, 0.1665, 0.5368], ["Ga", 0.834, 0.4995, 0.5376], ["Ga", 0.9999, 0.8331, 0.5375], ["Ga", 0.0006, 0.3339, 0.5378], ["N", 0.0, 0.5, 0.5242], ["N", 0.1667, 0.8333, 0.5242], ["N", 0.0, 0.0, 0.5242], ["N", 0.1667, 0.3333, 0.5242], ["N", 0.3333, 0.6667, 0.5242], ["N", 0.3333, 0.1667, 0.5242], ["N", 0.5, 0.5, 0.5242], ["N", 0.6667, 0.8333, 0.5242], ["N", 0.5, 0.0, 0.5242], ["N", 0.6667, 0.3333, 0.5242], ["N", 0.8333, 0.6667, 0.5242], ["N", 0.8333, 0.1667, 0.5242], ["Ga", 0.0, 0.5, 0.4829], ["Ga", 0.1667, 0.8333, 0.4829], ["Ga", 0.0, 0.0, 0.4829], ["Ga", 0.1667, 0.3333, 0.4829], ["Ga", 0.3333, 0.6667, 0.4829], ["Ga", 0.3333, 0.1667, 0.4829], ["Ga", 0.5, 0.5, 0.4829], ["Ga", 0.6667, 0.8333, 0.4829], ["Ga", 0.5, 0.0, 0.4829], ["Ga", 0.6667, 0.3333, 0.4829], ["Ga", 0.8333, 0.6667, 0.4829], ["Ga", 0.8333, 0.1667, 0.4829], ["N", 0.1667, 0.6667, 0.4694], ["N", 0.3333, 1.0, 0.4694], ["N", 0.1667, 0.1667, 0.4694], ["N", 0.3333, 0.5, 0.4694], ["N", 0.5, 0.8333, 0.4694], ["N", 0.5, 0.3333, 0.4694], ["N", 0.6667, 0.6667, 0.4694], ["N", 0.8333, 1.0, 0.4694], ["N", 0.6667, 0.1667, 0.4694], ["N", 0.8333, 0.5, 0.4694], ["N", 0.0, 0.8333, 0.4694], ["N", 1.0, 0.3333, 0.4694], ["Ga", 0.1667, 0.6667, 0.428], ["Ga", 0.3333, 1.0, 0.428], ["Ga", 0.1667, 0.1667, 0.428], ["Ga", 0.3333, 0.5, 0.428], ["Ga", 0.5, 0.8333, 0.428], ["Ga", 0.5, 0.3333, 0.428], ["Ga", 0.6667, 0.6667, 0.428], ["Ga", 0.8333, 1.0, 0.428], ["Ga", 0.6667, 0.1667, 0.428], ["Ga", 0.8333, 0.5, 0.428], ["Ga", 0.0, 0.8333, 0.428], ["Ga", 1.0, 0.3333, 0.428], ["N", 0.0, 0.5, 0.4145], ["N", 0.1667, 0.8333, 0.4145], ["N", 0.0, 0.0, 0.4145], ["N", 0.1667, 0.3333, 0.4145], ["N", 0.3333, 0.6667, 0.4145], ["N", 0.3333, 0.1667, 0.4145], ["N", 0.5, 0.5, 0.4145], ["N", 0.6667, 0.8333, 0.4145], ["N", 0.5, 0.0, 0.4145], ["N", 0.6667, 0.3333, 0.4145], ["N", 0.8333, 0.6667, 0.4145], ["N", 0.8333, 0.1667, 0.4145], ["Ga", 0.0, 0.5, 0.3732], ["Ga", 0.1667, 0.8333, 0.3732], ["Ga", 0.0, 0.0, 0.3732], ["Ga", 0.1667, 0.3333, 0.3732], ["Ga", 0.3333, 0.6667, 0.3732], ["Ga", 0.3333, 0.1667, 0.3732], ["Ga", 0.5, 0.5, 0.3732], ["Ga", 0.6667, 0.8333, 0.3732], ["Ga", 0.5, 0.0, 0.3732], ["Ga", 0.6667, 0.3333, 0.3732], ["Ga", 0.8333, 0.6667, 0.3732], ["Ga", 0.8333, 0.1667, 0.3732], ["N", 0.1667, 0.6667, 0.3597], ["N", 0.3333, 1.0, 0.3597], ["N", 0.1667, 0.1667, 0.3597], ["N", 0.3333, 0.5, 0.3597], ["N", 0.5, 0.8333, 0.3597], ["N", 0.5, 0.3333, 0.3597], ["N", 0.6667, 0.6667, 0.3597], ["N", 0.8333, 1.0, 0.3597], ["N", 0.6667, 0.1667, 0.3597], ["N", 0.8333, 0.5, 0.3597], ["N", 0.0, 0.8333, 0.3597], ["N", 1.0, 0.3333, 0.3597], ["H", 0.3333, 1.0, 0.3381], ["H", 0.1667, 0.1667, 0.3381], ["H", 0.3333, 0.5, 0.3381], ["H", 0.5, 0.8333, 0.3381], ["H", 0.6667, 0.6667, 0.3381], ["H", 0.6667, 0.1667, 0.3381], ["H", 0.8333, 0.5, 0.3381], ["H", 0.0, 0.8333, 0.3381], ["H", 1.0, 0.3333, 0.3381], ["Ga", 0.9979, 0.4982, 0.0003], ["Ga", 0.1651, 0.8348, 0.0027], ["Ga", 0.0037, 0.9984, 0.0025], ["Ga", 0.1707, 0.3337, 0.9994], ["Ga", 0.3319, 0.6653, 0.9995], ["Ga", 0.3367, 0.1664, 0.9976], ["Ga", 0.499, 0.4996, 0.9979], ["Ga", 0.6666, 0.8329, 0.002], ["Ga", 0.4989, 0.0016, 0.999], ["Ga", 0.6672, 0.329, 0.9985], ["Ga", 0.8288, 0.661, 0.0009], ["Ga", 0.8297, 0.1604, 0.003], ["N", 0.1655, 0.6666, 0.0133], ["N", 0.333, 0.0009, 0.0136], ["N", 0.1707, 0.1673, 0.0132], ["N", 0.3347, 0.5003, 0.0131], ["N", 0.4975, 0.8336, 0.0135], ["N", 0.501, 0.334, 0.0121], ["N", 0.6637, 0.6626, 0.0137], ["N", 0.8367, 0.9964, 0.0151], ["N", 0.6637, 0.164, 0.0144], ["N", 0.8311, 0.4966, 0.0136], ["N", 0.9948, 0.8275, 0.0144], ["N", 0.002, 0.3323, 0.0134], ["Ga", 0.1668, 0.6662, 0.0549], ["Ga", 0.3344, 0.0014, 0.0548], ["Ga", 0.1684, 0.1677, 0.0546], ["Ga", 0.3341, 0.5002, 0.0545], ["Ga", 0.4992, 0.8338, 0.0546], ["Ga", 0.5003, 0.3336, 0.0538], ["Ga", 0.6657, 0.6653, 0.0549], ["Ga", 0.8338, 0.9994, 0.0558], ["Ga", 0.6656, 0.1665, 0.0551], ["Ga", 0.8327, 0.4989, 0.0547], ["Ga", 0.9988, 0.8321, 0.0556], ["Ga", 0.001, 0.3336, 0.0547], ["N", 0.0, 0.5, 0.0684], ["N", 0.1667, 0.8333, 0.0684], ["N", 0.0, 0.0, 0.0684], ["N", 0.1667, 0.3333, 0.0684], ["N", 0.3333, 0.6667, 0.0684], ["N", 0.3333, 0.1667, 0.0684], ["N", 0.5, 0.5, 0.0684], ["N", 0.6667, 0.8333, 0.0684], ["N", 0.5, 0.0, 0.0684], ["N", 0.6667, 0.3333, 0.0684], ["N", 0.8333, 0.6667, 0.0684], ["N", 0.8333, 0.1667, 0.0684], ["Ga", 0.0, 0.5, 0.1097], ["Ga", 0.1667, 0.8333, 0.1097], ["Ga", 0.0, 0.0, 0.1097], ["Ga", 0.1667, 0.3333, 0.1097], ["Ga", 0.3333, 0.6667, 0.1097], ["Ga", 0.3333, 0.1667, 0.1097], ["Ga", 0.5, 0.5, 0.1097], ["Ga", 0.6667, 0.8333, 0.1097], ["Ga", 0.5, 0.0, 0.1097], ["Ga", 0.6667, 0.3333, 0.1097], ["Ga", 0.8333, 0.6667, 0.1097], ["Ga", 0.8333, 0.1667, 0.1097], ["N", 0.1667, 0.6667, 0.1232], ["N", 0.3333, 1.0, 0.1232], ["N", 0.1667, 0.1667, 0.1232], ["N", 0.3333, 0.5, 0.1232], ["N", 0.5, 0.8333, 0.1232], ["N", 0.5, 0.3333, 0.1232], ["N", 0.6667, 0.6667, 0.1232], ["N", 0.8333, 1.0, 0.1232], ["N", 0.6667, 0.1667, 0.1232], ["N", 0.8333, 0.5, 0.1232], ["N", 0.0, 0.8333, 0.1232], ["N", 1.0, 0.3333, 0.1232], ["Ga", 0.1667, 0.6667, 0.1646], ["Ga", 0.3333, 1.0, 0.1646], ["Ga", 0.1667, 0.1667, 0.1646], ["Ga", 0.3333, 0.5, 0.1646], ["Ga", 0.5, 0.8333, 0.1646], ["Ga", 0.5, 0.3333, 0.1646], ["Ga", 0.6667, 0.6667, 0.1646], ["Ga", 0.8333, 1.0, 0.1646], ["Ga", 0.6667, 0.1667, 0.1646], ["Ga", 0.8333, 0.5, 0.1646], ["Ga", 0.0, 0.8333, 0.1646], ["Ga", 1.0, 0.3333, 0.1646], ["N", 0.0, 0.5, 0.1781], ["N", 0.1667, 0.8333, 0.1781], ["N", 0.0, 0.0, 0.1781], ["N", 0.1667, 0.3333, 0.1781], ["N", 0.3333, 0.6667, 0.1781], ["N", 0.3333, 0.1667, 0.1781], ["N", 0.5, 0.5, 0.1781], ["N", 0.6667, 0.8333, 0.1781], ["N", 0.5, 0.0, 0.1781], ["N", 0.6667, 0.3333, 0.1781], ["N", 0.8333, 0.6667, 0.1781], ["N", 0.8333, 0.1667, 0.1781], ["Ga", 0.0, 0.5, 0.2194], ["Ga", 0.1667, 0.8333, 0.2194], ["Ga", 0.0, 0.0, 0.2194], ["Ga", 0.1667, 0.3333, 0.2194], ["Ga", 0.3333, 0.6667, 0.2194], ["Ga", 0.3333, 0.1667, 0.2194], ["Ga", 0.5, 0.5, 0.2194], ["Ga", 0.6667, 0.8333, 0.2194], ["Ga", 0.5, 0.0, 0.2194], ["Ga", 0.6667, 0.3333, 0.2194], ["Ga", 0.8333, 0.6667, 0.2194], ["Ga", 0.8333, 0.1667, 0.2194], ["N", 0.1667, 0.6667, 0.2329], ["N", 0.3333, 1.0, 0.2329], ["N", 0.1667, 0.1667, 0.2329], ["N", 0.3333, 0.5, 0.2329], ["N", 0.5, 0.8333, 0.2329], ["N", 0.5, 0.3333, 0.2329], ["N", 0.6667, 0.6667, 0.2329], ["N", 0.8333, 1.0, 0.2329], ["N", 0.6667, 0.1667, 0.2329], ["N", 0.8333, 0.5, 0.2329], ["N", 0.0, 0.8333, 0.2329], ["N", 1.0, 0.3333, 0.2329], ["H", 0.3333, 1.0, 0.2545], ["H", 0.1667, 0.1667, 0.2545], ["H", 0.3333, 0.5, 0.2545], ["H", 0.5, 0.8333, 0.2545], ["H", 0.6667, 0.6667, 0.2545], ["H", 0.6667, 0.1667, 0.2545], ["H", 0.8333, 0.5, 0.2545], ["H", 0.0, 0.8333, 0.2545], ["H", 1.0, 0.3333, 0.2545], ["O", 0.3169, 0.737, 0.8696], ["B", 0.2159, 0.6744, 0.8478], ["B", 0.275, 0.5751, 0.7534], ["O", 0.495, 0.5046, 0.9578], ["Mg", 0.9842, 0.3381, 0.7725], ["B", 0.9943, 0.8225, 0.734], ["B", 0.313, 0.8684, 0.8134], ["O", 0.7848, 0.5169, 0.8189], ["O", 0.3171, 0.162, 0.7883], ["O", 0.8016, 0.0266, 0.6917], ["B", 0.613, 0.3021, 0.8902], ["O", 0.1626, 0.917, 0.6885], ["O", 0.9013, 0.833, 0.7174], ["O", 0.6654, 0.2997, 0.6309], ["Mg", 0.7128, 0.6904, 0.7074], ["Mg", 0.3287, 0.5064, 0.9386], ["O", 0.4145, 0.0745, 0.7372], ["O", 0.5825, 0.9521, 0.67], ["O", 0.6542, 0.4085, 0.9103], ["O", 0.5445, 0.1585, 0.8995], ["B", 0.9908, 0.8493, 0.8456], ["O", 0.8272, 0.1455, 0.9651], ["B", 0.0171, 0.1439, 0.7488], ["O", 0.6632, 0.681, 0.8572], ["Mg", 0.4939, 0.8366, 0.9456], ["Mg", 0.8407, 0.2363, 0.7092], ["Mg", 0.502, 0.338, 0.9397], ["B", 0.2703, 0.7177, 0.898], ["O", 0.3391, 0.6565, 0.6339], ["O", 0.6414, 0.1215, 0.7218], ["O", 0.9589, 0.6662, 0.9235], ["O", 0.1486, 0.8486, 0.963], ["O", 0.8773, 0.074, 0.8309], ["O", 0.321, 0.83, 0.9158], ["Mg", 0.669, 0.4875, 0.7862], ["O", 0.6085, 0.8908, 0.8733], ["Mg", 0.9835, 0.6527, 0.8166], ["O", 0.3374, 0.1472, 0.6323], ["O", 0.7052, 0.141, 0.8388], ["O", 0.3729, 0.487, 0.6892], ["O", 0.7853, 0.5354, 0.7534], ["O", 0.2142, 0.2901, 0.8682], ["B", 0.1078, 0.9356, 0.95], ["O", 0.0476, 0.7357, 0.7226], ["B", 0.7657, 0.2777, 0.6437], ["O", 0.5349, 0.5701, 0.7282], ["Mg", 0.7197, 0.3155, 0.8251], ["O", 0.7185, 0.5737, 0.6742], ["B", 0.5175, 0.1163, 0.7165], ["O", 0.6429, 0.3412, 0.8628], ["O", 0.8796, 0.2755, 0.8073], ["B", 0.5543, 0.9295, 0.8054], ["O", 0.8009, 0.6381, 0.961], ["O", 0.3479, 0.4952, 0.8937], ["Mg", 0.4998, 0.6641, 0.874], ["O", 0.6398, 0.7804, 0.6822], ["O", 0.4946, 0.0042, 0.9597], ["Mg", 0.1754, 0.9849, 0.6492], ["Mg", 0.3587, 0.0182, 0.932], ["B", 0.4456, 0.2785, 0.7929], ["O", 0.8416, 0.7966, 0.9239], ["O", 0.5496, 0.7453, 0.9134], ["O", 0.666, 0.3161, 0.9599], ["O", 0.119, 0.2794, 0.6318], ["O", 0.2042, 0.7644, 0.8288], ["Mg", 0.0047, 0.3488, 0.6533], ["Mg", 0.1841, 0.3083, 0.6989], ["O", 0.5934, 0.8423, 0.814], ["O", 0.1903, 0.4381, 0.7609], ["B", 0.825, 0.162, 0.8254], ["O", 0.0322, 0.0267, 0.6299], ["O", 0.0163, 0.8627, 0.8174], ["B", 0.8948, 0.5159, 0.757], ["O", 0.2279, 0.6496, 0.7389], ["Mg", 0.1473, 0.44, 0.8753], ["Mg", 0.4742, 0.6388, 0.6595], ["Mg", 0.1734, 0.1762, 0.9363], ["O", 0.8145, 0.3349, 0.6696], ["B", 0.6187, 0.8802, 0.9015], ["B", 0.3039, 0.3524, 0.8899], ["Mg", 0.1157, 0.0121, 0.7892], ["Mg", 0.5585, 0.0377, 0.8643], ["O", 0.083, 0.6651, 0.6801], ["O", 0.9639, 0.2674, 0.8766], ["B", 0.1038, 0.7806, 0.6957], ["O", 0.8277, 0.21, 0.6308], ["O", 0.1478, 0.9737, 0.9226], ["Mg", 0.0728, 0.5307, 0.714], ["Mg", 0.9624, 0.0061, 0.6969], ["B", 0.532, 0.6816, 0.7443], ["Mg", 0.1567, 0.7589, 0.7599], ["Mg", 0.144, 0.6705, 0.9425], ["Mg", 0.1851, 0.6826, 0.6445], ["O", 0.639, 0.873, 0.6285], ["B", 0.8738, 0.7043, 0.9368], ["O", 0.8618, 0.2966, 0.9186], ["O", 0.4743, 0.1512, 0.6914], ["O", 0.3488, 0.3281, 0.7247], ["O", 0.0784, 0.1617, 0.7746], ["O", 0.9976, 0.9508, 0.8636], ["Mg", 0.9892, 0.3141, 0.9509], ["O", 0.5828, 0.0032, 0.7811], ["O", 0.9974, 0.4937, 0.9614], ["Mg", 0.8268, 0.452, 0.9347], ["O", 0.3396, 0.1642, 0.9586], ["O", 0.6759, 0.9902, 0.9193], ["O", 0.9154, 0.4205, 0.7403], ["O", 0.3244, 0.665, 0.9604], ["O", 0.1745, 0.3374, 0.9596], ["Mg", 0.6476, 0.6816, 0.9417], ["Mg", 0.2803, 0.321, 0.7675], ["O", 0.5626, 0.5523, 0.6347], ["O", 0.0312, 0.9924, 0.9625], ["B", 0.6916, 0.5846, 0.6466], ["O", 0.5076, 0.9993, 0.6285], ["Mg", 0.7298, 0.8715, 0.8416], ["Mg", 0.024, 0.1396, 0.8597], ["O", 0.0605, 0.8843, 0.7576], ["Mg", 0.8832, 0.5434, 0.6598], ["O", 0.9813, 0.1634, 0.9193], ["O", 0.2847, 0.8918, 0.7872], ["Mg", 0.6875, 0.0014, 0.7482], ["O", 0.0862, 0.1343, 0.7251], ["O", 0.0476, 0.3655, 0.6935], ["Mg", 0.7369, 0.5578, 0.8559], ["O", 0.3347, 0.2913, 0.9117], ["Mg", 0.8344, 0.9936, 0.9427], ["O", 0.4627, 0.4078, 0.788], ["Mg", 0.4931, 0.1495, 0.6514], ["B", 0.0938, 0.1545, 0.6436], ["O", 0.667, 0.8374, 0.9639], ["B", 0.6789, 0.9182, 0.6821], ["O", 0.0008, 0.5882, 0.7773], ["O", 0.0135, 0.5095, 0.6321], ["O", 0.8977, 0.1552, 0.7458], ["O", 0.175, 0.5871, 0.9072], ["Mg", 0.2986, 0.121, 0.7136], ["B", 0.4218, 0.4615, 0.7135], ["B", 0.9284, 0.2374, 0.9036], ["O", 0.4157, 0.6403, 0.7603], ["O", 0.1296, 0.5412, 0.8446], ["O", 0.1647, 0.8301, 0.6294], ["O", 0.124, 0.1459, 0.6713], ["B", 0.5765, 0.9384, 0.6413], ["O", 0.6437, 0.8061, 0.7417], ["O", 0.8092, 0.6255, 0.6296], ["Mg", 0.6756, 0.1528, 0.9396], ["Mg", 0.9936, 0.8313, 0.8955], ["Mg", 0.4532, 0.0747, 0.7769], ["O", 0.9568, 0.7224, 0.8588], ["O", 0.4464, 0.942, 0.8245], ["O", 0.5615, 0.2637, 0.7964]]}, "structure_after_r2scan": {"lattice_angstrom": [[9.567, 5.524, 0.0], [-9.567, 5.524, 0.0], [0.0, 0.0, 47.346]], "sites_fractional": [["Ga", 0.0008, 0.5018, 0.593], ["Ga", 0.1673, 0.8344, 0.5917], ["Ga", 0.001, 0.002, 0.5909], ["Ga", 0.1626, 0.3275, 0.5925], ["Ga", 0.3345, 0.6652, 0.595], ["Ga", 0.3336, 0.1657, 0.5939], ["Ga", 0.5077, 0.507, 0.595], ["Ga", 0.6626, 0.8408, 0.5918], ["Ga", 0.4953, 0.9972, 0.5896], ["Ga", 0.6655, 0.3298, 0.5911], ["Ga", 0.8306, 0.6649, 0.5917], ["Ga", 0.8301, 0.1702, 0.5919], ["N", 0.1685, 0.6657, 0.5794], ["N", 0.3318, 0.0017, 0.5778], ["N", 0.1694, 0.1674, 0.5784], ["N", 0.3345, 0.4965, 0.5816], ["N", 0.4929, 0.8291, 0.5776], ["N", 0.5012, 0.3376, 0.5805], ["N", 0.6672, 0.6738, 0.5794], ["N", 0.8345, 0.005, 0.5794], ["N", 0.6641, 0.1645, 0.5774], ["N", 0.8327, 0.4981, 0.5789], ["N", 0.9966, 0.8323, 0.5791], ["N", 0.0004, 0.3348, 0.5791], ["Ga", 0.1676, 0.6665, 0.5383], ["Ga", 0.3329, 0.0005, 0.5373], ["Ga", 0.1679, 0.1673, 0.5376], ["Ga", 0.3339, 0.4999, 0.539], ["Ga", 0.4982, 0.832, 0.5372], ["Ga", 0.4995, 0.334, 0.5385], ["Ga", 0.6664, 0.6675, 0.538], ["Ga", 0.8334, 0.0008, 0.5378], ["Ga", 0.6665, 0.1664, 0.5369], ["Ga", 0.8339, 0.4997, 0.5377], ["Ga", 0.9996, 0.833, 0.5377], ["Ga", 0.0003, 0.334, 0.5379], ["N", 0.0, 0.5, 0.5242], ["N", 0.1667, 0.8333, 0.5242], ["N", 0.0, 0.0, 0.5242], ["N", 0.1667, 0.3333, 0.5242], ["N", 0.3333, 0.6667, 0.5242], ["N", 0.3333, 0.1667, 0.5242], ["N", 0.5, 0.5, 0.5242], ["N", 0.6667, 0.8333, 0.5242], ["N", 0.5, 0.0, 0.5242], ["N", 0.6667, 0.3333, 0.5242], ["N", 0.8333, 0.6667, 0.5242], ["N", 0.8333, 0.1667, 0.5242], ["Ga", 0.0, 0.5, 0.4829], ["Ga", 0.1667, 0.8333, 0.4829], ["Ga", 0.0, 0.0, 0.4829], ["Ga", 0.1667, 0.3333, 0.4829], ["Ga", 0.3333, 0.6667, 0.4829], ["Ga", 0.3333, 0.1667, 0.4829], ["Ga", 0.5, 0.5, 0.4829], ["Ga", 0.6667, 0.8333, 0.4829], ["Ga", 0.5, 0.0, 0.4829], ["Ga", 0.6667, 0.3333, 0.4829], ["Ga", 0.8333, 0.6667, 0.4829], ["Ga", 0.8333, 0.1667, 0.4829], ["N", 0.1667, 0.6667, 0.4694], ["N", 0.3333, 1.0, 0.4694], ["N", 0.1667, 0.1667, 0.4694], ["N", 0.3333, 0.5, 0.4694], ["N", 0.5, 0.8333, 0.4694], ["N", 0.5, 0.3333, 0.4694], ["N", 0.6667, 0.6667, 0.4694], ["N", 0.8333, 1.0, 0.4694], ["N", 0.6667, 0.1667, 0.4694], ["N", 0.8333, 0.5, 0.4694], ["N", 0.0, 0.8333, 0.4694], ["N", 1.0, 0.3333, 0.4694], ["Ga", 0.1667, 0.6667, 0.428], ["Ga", 0.3333, 1.0, 0.428], ["Ga", 0.1667, 0.1667, 0.428], ["Ga", 0.3333, 0.5, 0.428], ["Ga", 0.5, 0.8333, 0.428], ["Ga", 0.5, 0.3333, 0.428], ["Ga", 0.6667, 0.6667, 0.428], ["Ga", 0.8333, 1.0, 0.428], ["Ga", 0.6667, 0.1667, 0.428], ["Ga", 0.8333, 0.5, 0.428], ["Ga", 0.0, 0.8333, 0.428], ["Ga", 1.0, 0.3333, 0.428], ["N", 0.0, 0.5, 0.4145], ["N", 0.1667, 0.8333, 0.4145], ["N", 0.0, 0.0, 0.4145], ["N", 0.1667, 0.3333, 0.4145], ["N", 0.3333, 0.6667, 0.4145], ["N", 0.3333, 0.1667, 0.4145], ["N", 0.5, 0.5, 0.4145], ["N", 0.6667, 0.8333, 0.4145], ["N", 0.5, 0.0, 0.4145], ["N", 0.6667, 0.3333, 0.4145], ["N", 0.8333, 0.6667, 0.4145], ["N", 0.8333, 0.1667, 0.4145], ["Ga", 0.0, 0.5, 0.3732], ["Ga", 0.1667, 0.8333, 0.3732], ["Ga", 0.0, 0.0, 0.3732], ["Ga", 0.1667, 0.3333, 0.3732], ["Ga", 0.3333, 0.6667, 0.3732], ["Ga", 0.3333, 0.1667, 0.3732], ["Ga", 0.5, 0.5, 0.3732], ["Ga", 0.6667, 0.8333, 0.3732], ["Ga", 0.5, 0.0, 0.3732], ["Ga", 0.6667, 0.3333, 0.3732], ["Ga", 0.8333, 0.6667, 0.3732], ["Ga", 0.8333, 0.1667, 0.3732], ["N", 0.1667, 0.6667, 0.3597], ["N", 0.3333, 1.0, 0.3597], ["N", 0.1667, 0.1667, 0.3597], ["N", 0.3333, 0.5, 0.3597], ["N", 0.5, 0.8333, 0.3597], ["N", 0.5, 0.3333, 0.3597], ["N", 0.6667, 0.6667, 0.3597], ["N", 0.8333, 1.0, 0.3597], ["N", 0.6667, 0.1667, 0.3597], ["N", 0.8333, 0.5, 0.3597], ["N", 0.0, 0.8333, 0.3597], ["N", 1.0, 0.3333, 0.3597], ["H", 0.3333, 1.0, 0.3381], ["H", 0.1667, 0.1667, 0.3381], ["H", 0.3333, 0.5, 0.3381], ["H", 0.5, 0.8333, 0.3381], ["H", 0.6667, 0.6667, 0.3381], ["H", 0.6667, 0.1667, 0.3381], ["H", 0.8333, 0.5, 0.3381], ["H", 0.0, 0.8333, 0.3381], ["H", 1.0, 0.3333, 0.3381], ["Ga", 0.9986, 0.4991, 0.9998], ["Ga", 0.1645, 0.8351, 0.003], ["Ga", 0.0031, 0.9988, 0.0022], ["Ga", 0.1701, 0.3332, 0.9993], ["Ga", 0.332, 0.6661, 0.9999], ["Ga", 0.3372, 0.1669, 0.9984], ["Ga", 0.5003, 0.5003, 0.9984], ["Ga", 0.6665, 0.8337, 0.0014], ["Ga", 0.5, 0.0033, 0.9991], ["Ga", 0.6682, 0.3299, 0.9984], ["Ga", 0.8293, 0.6625, 0.0007], ["Ga", 0.8297, 0.1604, 0.002], ["N", 0.1653, 0.667, 0.0134], ["N", 0.3332, 0.0009, 0.0138], ["N", 0.1704, 0.1675, 0.0133], ["N", 0.3344, 0.5001, 0.0131], ["N", 0.4981, 0.8345, 0.0134], ["N", 0.5023, 0.3347, 0.0124], ["N", 0.6645, 0.6642, 0.0136], ["N", 0.8364, 0.9972, 0.0147], ["N", 0.6656, 0.1653, 0.0143], ["N", 0.8324, 0.4982, 0.0133], ["N", 0.9946, 0.8287, 0.0147], ["N", 0.0017, 0.3325, 0.0131], ["Ga", 0.1666, 0.6662, 0.0548], ["Ga", 0.3344, 0.0012, 0.0548], ["Ga", 0.1682, 0.1677, 0.0546], ["Ga", 0.3339, 0.5, 0.0544], ["Ga", 0.4994, 0.834, 0.0545], ["Ga", 0.5006, 0.3338, 0.0538], ["Ga", 0.6659, 0.6658, 0.0547], ["Ga", 0.8336, 0.9995, 0.0555], ["Ga", 0.6659, 0.1667, 0.0549], ["Ga", 0.8328, 0.4992, 0.0545], ["Ga", 0.9985, 0.8322, 0.0556], ["Ga", 0.0008, 0.3335, 0.0544], ["N", 0.0, 0.5, 0.0684], ["N", 0.1667, 0.8333, 0.0684], ["N", 0.0, 0.0, 0.0684], ["N", 0.1667, 0.3333, 0.0684], ["N", 0.3333, 0.6667, 0.0684], ["N", 0.3333, 0.1667, 0.0684], ["N", 0.5, 0.5, 0.0684], ["N", 0.6667, 0.8333, 0.0684], ["N", 0.5, 0.0, 0.0684], ["N", 0.6667, 0.3333, 0.0684], ["N", 0.8333, 0.6667, 0.0684], ["N", 0.8333, 0.1667, 0.0684], ["Ga", 0.0, 0.5, 0.1097], ["Ga", 0.1667, 0.8333, 0.1097], ["Ga", 0.0, 0.0, 0.1097], ["Ga", 0.1667, 0.3333, 0.1097], ["Ga", 0.3333, 0.6667, 0.1097], ["Ga", 0.3333, 0.1667, 0.1097], ["Ga", 0.5, 0.5, 0.1097], ["Ga", 0.6667, 0.8333, 0.1097], ["Ga", 0.5, 0.0, 0.1097], ["Ga", 0.6667, 0.3333, 0.1097], ["Ga", 0.8333, 0.6667, 0.1097], ["Ga", 0.8333, 0.1667, 0.1097], ["N", 0.1667, 0.6667, 0.1232], ["N", 0.3333, 1.0, 0.1232], ["N", 0.1667, 0.1667, 0.1232], ["N", 0.3333, 0.5, 0.1232], ["N", 0.5, 0.8333, 0.1232], ["N", 0.5, 0.3333, 0.1232], ["N", 0.6667, 0.6667, 0.1232], ["N", 0.8333, 1.0, 0.1232], ["N", 0.6667, 0.1667, 0.1232], ["N", 0.8333, 0.5, 0.1232], ["N", 0.0, 0.8333, 0.1232], ["N", 1.0, 0.3333, 0.1232], ["Ga", 0.1667, 0.6667, 0.1646], ["Ga", 0.3333, 1.0, 0.1646], ["Ga", 0.1667, 0.1667, 0.1646], ["Ga", 0.3333, 0.5, 0.1646], ["Ga", 0.5, 0.8333, 0.1646], ["Ga", 0.5, 0.3333, 0.1646], ["Ga", 0.6667, 0.6667, 0.1646], ["Ga", 0.8333, 1.0, 0.1646], ["Ga", 0.6667, 0.1667, 0.1646], ["Ga", 0.8333, 0.5, 0.1646], ["Ga", 0.0, 0.8333, 0.1646], ["Ga", 1.0, 0.3333, 0.1646], ["N", 0.0, 0.5, 0.1781], ["N", 0.1667, 0.8333, 0.1781], ["N", 0.0, 0.0, 0.1781], ["N", 0.1667, 0.3333, 0.1781], ["N", 0.3333, 0.6667, 0.1781], ["N", 0.3333, 0.1667, 0.1781], ["N", 0.5, 0.5, 0.1781], ["N", 0.6667, 0.8333, 0.1781], ["N", 0.5, 0.0, 0.1781], ["N", 0.6667, 0.3333, 0.1781], ["N", 0.8333, 0.6667, 0.1781], ["N", 0.8333, 0.1667, 0.1781], ["Ga", 0.0, 0.5, 0.2194], ["Ga", 0.1667, 0.8333, 0.2194], ["Ga", 0.0, 0.0, 0.2194], ["Ga", 0.1667, 0.3333, 0.2194], ["Ga", 0.3333, 0.6667, 0.2194], ["Ga", 0.3333, 0.1667, 0.2194], ["Ga", 0.5, 0.5, 0.2194], ["Ga", 0.6667, 0.8333, 0.2194], ["Ga", 0.5, 0.0, 0.2194], ["Ga", 0.6667, 0.3333, 0.2194], ["Ga", 0.8333, 0.6667, 0.2194], ["Ga", 0.8333, 0.1667, 0.2194], ["N", 0.1667, 0.6667, 0.2329], ["N", 0.3333, 1.0, 0.2329], ["N", 0.1667, 0.1667, 0.2329], ["N", 0.3333, 0.5, 0.2329], ["N", 0.5, 0.8333, 0.2329], ["N", 0.5, 0.3333, 0.2329], ["N", 0.6667, 0.6667, 0.2329], ["N", 0.8333, 1.0, 0.2329], ["N", 0.6667, 0.1667, 0.2329], ["N", 0.8333, 0.5, 0.2329], ["N", 0.0, 0.8333, 0.2329], ["N", 1.0, 0.3333, 0.2329], ["H", 0.3333, 1.0, 0.2545], ["H", 0.1667, 0.1667, 0.2545], ["H", 0.3333, 0.5, 0.2545], ["H", 0.5, 0.8333, 0.2545], ["H", 0.6667, 0.6667, 0.2545], ["H", 0.6667, 0.1667, 0.2545], ["H", 0.8333, 0.5, 0.2545], ["H", 0.0, 0.8333, 0.2545], ["H", 1.0, 0.3333, 0.2545], ["O", 0.3006, 0.8103, 0.8713], ["B", 0.2701, 0.714, 0.8491], ["B", 0.2571, 0.5712, 0.753], ["O", 0.4964, 0.5051, 0.9584], ["Mg", 0.9616, 0.3258, 0.773], ["B", 0.9802, 0.8222, 0.7342], ["B", 0.2995, 0.847, 0.8111], ["O", 0.7742, 0.5145, 0.819], ["O", 0.3034, 0.1605, 0.7871], ["O", 0.7921, 0.0227, 0.6902], ["B", 0.6078, 0.3041, 0.8908], ["O", 0.1392, 0.9092, 0.6882], ["O", 0.8847, 0.8323, 0.7184], ["O", 0.6604, 0.2995, 0.6305], ["Mg", 0.6999, 0.6842, 0.7084], ["Mg", 0.3316, 0.5084, 0.9407], ["O", 0.3968, 0.0643, 0.7369], ["O", 0.5692, 0.9425, 0.67], ["O", 0.6546, 0.4129, 0.9106], ["O", 0.5408, 0.1615, 0.9009], ["B", 0.9901, 0.8544, 0.8459], ["O", 0.8294, 0.1451, 0.964], ["B", 0.0009, 0.1402, 0.7484], ["O", 0.6561, 0.6807, 0.8576], ["Mg", 0.489, 0.8386, 0.9453], ["Mg", 0.8224, 0.2225, 0.7077], ["Mg", 0.5046, 0.34, 0.9402], ["B", 0.2702, 0.7525, 0.8983], ["O", 0.3332, 0.6565, 0.6341], ["O", 0.6235, 0.1126, 0.7204], ["O", 0.9575, 0.6683, 0.9233], ["O", 0.142, 0.8443, 0.9638], ["O", 0.868, 0.0778, 0.8361], ["O", 0.3259, 0.8436, 0.9203], ["Mg", 0.6539, 0.4876, 0.7871], ["O", 0.5832, 0.877, 0.8725], ["Mg", 0.9691, 0.6606, 0.8153], ["O", 0.3312, 0.1473, 0.632], ["O", 0.6876, 0.1369, 0.8406], ["O", 0.3588, 0.4815, 0.6895], ["O", 0.7693, 0.537, 0.754], ["O", 0.222, 0.2926, 0.8688], ["B", 0.1061, 0.9334, 0.9504], ["O", 0.0265, 0.7298, 0.7225], ["B", 0.759, 0.2748, 0.6433], ["O", 0.52, 0.5655, 0.7284], ["Mg", 0.7035, 0.3112, 0.8256], ["O", 0.708, 0.5683, 0.6743], ["B", 0.4986, 0.1067, 0.7159], ["O", 0.6314, 0.3412, 0.8633], ["O", 0.8679, 0.2722, 0.8096], ["B", 0.5483, 0.9257, 0.8034], ["O", 0.8009, 0.643, 0.961], ["O", 0.343, 0.4832, 0.8989], ["Mg", 0.4806, 0.6474, 0.8722], ["O", 0.6324, 0.7743, 0.6815], ["O", 0.5002, 0.0106, 0.9603], ["Mg", 0.1709, 0.9837, 0.6494], ["Mg", 0.3668, 0.0342, 0.9317], ["B", 0.4312, 0.2768, 0.7928], ["O", 0.8411, 0.8001, 0.9234], ["O", 0.5398, 0.7385, 0.9131], ["O", 0.6692, 0.3186, 0.9599], ["O", 0.1145, 0.2794, 0.6316], ["O", 0.1989, 0.7319, 0.8262], ["Mg", 0.9978, 0.3459, 0.6534], ["Mg", 0.1705, 0.3049, 0.6997], ["O", 0.6075, 0.8535, 0.8103], ["O", 0.1705, 0.4348, 0.7608], ["B", 0.8121, 0.1608, 0.8286], ["O", 0.03, 0.0268, 0.6298], ["O", 0.0102, 0.8661, 0.8174], ["B", 0.8793, 0.5173, 0.7576], ["O", 0.2124, 0.6462, 0.7378], ["Mg", 0.1758, 0.4601, 0.8758], ["Mg", 0.4626, 0.6311, 0.6602], ["Mg", 0.1774, 0.174, 0.9369], ["O", 0.8029, 0.3281, 0.6696], ["B", 0.6045, 0.8708, 0.9005], ["B", 0.3048, 0.3438, 0.8918], ["Mg", 0.1023, 0.0135, 0.789], ["Mg", 0.5337, 0.0238, 0.8646], ["O", 0.0661, 0.6587, 0.6802], ["O", 0.9851, 0.3027, 0.8758], ["B", 0.0827, 0.7731, 0.6956], ["O", 0.8232, 0.2094, 0.6305], ["O", 0.1479, 0.973, 0.9232], ["Mg", 0.0519, 0.5208, 0.7149], ["Mg", 0.9523, 0.0014, 0.6963], ["B", 0.5149, 0.6775, 0.744], ["Mg", 0.1444, 0.7588, 0.7585], ["Mg", 0.1466, 0.6736, 0.9424], ["Mg", 0.1772, 0.68, 0.6456], ["O", 0.6396, 0.8802, 0.6283], ["B", 0.8734, 0.708, 0.9366], ["O", 0.8612, 0.3013, 0.9177], ["O", 0.4538, 0.1433, 0.6912], ["O", 0.3338, 0.3245, 0.7256], ["O", 0.0613, 0.1611, 0.7745], ["O", 0.0084, 0.9586, 0.8643], ["Mg", 0.989, 0.3137, 0.9497], ["O", 0.5678, 0.0042, 0.78], ["O", 0.0002, 0.4944, 0.9608], ["Mg", 0.8274, 0.4555, 0.9342], ["O", 0.3419, 0.1672, 0.9596], ["O", 0.669, 0.9854, 0.9175], ["O", 0.8975, 0.4178, 0.7419], ["O", 0.3228, 0.664, 0.9609], ["O", 0.1726, 0.3343, 0.9594], ["Mg", 0.6448, 0.6822, 0.9407], ["Mg", 0.2649, 0.3226, 0.7687], ["O", 0.5552, 0.5503, 0.6346], ["O", 0.0323, 0.9945, 0.9625], ["B", 0.6837, 0.5823, 0.6467], ["O", 0.5034, 0.0014, 0.6286], ["Mg", 0.7175, 0.8698, 0.8421], ["Mg", 0.0259, 0.1463, 0.8627], ["O", 0.055, 0.8901, 0.7566], ["Mg", 0.8712, 0.537, 0.66], ["O", 0.9779, 0.166, 0.9156], ["O", 0.2687, 0.8846, 0.7868], ["Mg", 0.6707, 0.9963, 0.7479], ["O", 0.0713, 0.1304, 0.725], ["O", 0.0329, 0.3599, 0.6937], ["Mg", 0.7297, 0.5581, 0.8562], ["O", 0.3382, 0.2754, 0.9115], ["Mg", 0.8305, 0.9922, 0.9403], ["O", 0.4479, 0.4068, 0.7889], ["Mg", 0.4869, 0.1524, 0.6517], ["B", 0.0901, 0.1549, 0.6436], ["O", 0.6645, 0.8378, 0.9632], ["B", 0.6691, 0.9114, 0.6815], ["O", 0.9875, 0.5955, 0.777], ["O", 0.0071, 0.5072, 0.6322], ["O", 0.8804, 0.1496, 0.7452], ["O", 0.1828, 0.6142, 0.9034], ["Mg", 0.281, 0.1171, 0.7151], ["B", 0.4077, 0.4565, 0.714], ["B", 0.9346, 0.2535, 0.9017], ["O", 0.3976, 0.6342, 0.7599], ["O", 0.2995, 0.6116, 0.8506], ["O", 0.1632, 0.83, 0.6296], ["O", 0.116, 0.1465, 0.6715], ["B", 0.5702, 0.9378, 0.6413], ["O", 0.6253, 0.8024, 0.741], ["O", 0.803, 0.6247, 0.63], ["Mg", 0.6758, 0.1534, 0.9384], ["Mg", 0.9969, 0.8326, 0.8953], ["Mg", 0.4355, 0.0711, 0.7768], ["O", 0.951, 0.7241, 0.8583], ["O", 0.4331, 0.9167, 0.8226], ["O", 0.5465, 0.261, 0.7966]]}, "definitions": "The barrier for holes is the channel's valence edge less the insulator's, and that for electrons is the insulator's conduction edge less the channel's. By our own rule, the glass's valence edge passes over one filled level for every 20 anions, which in oxides usually puts it 0.2 to 0.7 eV under the highest, and with nitrogen can put it further. Its conduction edge passes over up to as many empty levels that are spread over fewer than ten atoms.", "run_times": ["r²SCAN and HSE06 on the channel's crystal (4 atoms): 11 s on 16 vCPUs (Intel Xeon).", "melt, quench and vibrations of the glass with PET-MAD, 6 runs (132 atoms): 3,853 to 4,611 s each on 4 vCPUs (AMD EPYC).", "r²SCAN relaxation of the glass in the DFT code, 6 runs (132 atoms): 146 to 517 s each on 16 vCPUs (AMD EPYC, Intel Xeon).", "levels of the glass in the DFT code, once with HSE06 and twice with dielectric-dependent PBE0, 6 runs (132 atoms): 343 to 592 s each on 16 vCPUs (Intel Xeon).", "melt and quench of the insulator on the channel with PET-MAD, 10 runs (320 atoms): 1,095 to 2,687 s each on 16 vCPUs (AMD EPYC, Intel Xeon).", "r²SCAN relaxation of the stack in the DFT code, 10 runs (410 atoms): 378 to 1,210 s each on 16 vCPUs (AMD EPYC, Intel Xeon)."]}